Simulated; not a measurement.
{"formula": "KSrUBr6", "space_group": "P-31c", "property": "effective masses", "method": {"name": "r²SCAN+U without spin–orbit coupling or phonons, as the bare bands' conductivity masses, averaged over each edge's carriers at 300 K", "program": "The DFT code and BoltzTraP2 26.3.1"}, "notes": ["A carrier's mass is the harmonic mean over directions.", "The distance to the next band is the least at one k-point, among the states within 0.1 eV of the edge.", "A density-of-states mass is that of one band with both spins which would hold as many carriers.", "The moments are held in their order, which a real crystal may have lost at 300 K. Another order, even of nearly the same energy, can halve or double a heavy mass.", "Values are capped at 50 mₑ. A heavier mass is only rough, and the interpolation's noise can make it far too light.", "These masses can depend strongly on the U, and with the same U two codes differed by a quarter in one of our tests. Real carriers in such a crystal may hop as small polarons, which are left out.", "In reality an actinide's 5f bands are much changed by spin–orbit coupling and by correlation, which are left out, so the figures for any edge that is made of them are only a rough guide.", "The remaining notes are on the crystal's structure and ground state.", "The ground state's moments on uranium are the spins alone, without the orbital moments that spin–orbit coupling brings. The real moments on uranium, and their order, may be quite different, or they may vanish.", "In our tests on UO₂, CeO₂ and CeF₃, the gap in r²SCAN+U was about 1 to 3 eV too narrow (against the measured gaps in Chen and Kaltsoyannis, J. Phys. Chem. C 126, 11426, 2022; Lukens et al., Chemical Science, 2023; and Itoh et al., Journal of Luminescence, 2009).", "With spin–orbit coupling a gap in r²SCAN+U is usually too narrow, so it needn't be nearer the real one than the gap without.", "r²SCAN+U can choose the wrong magnetic order, or give one to a crystal that really has none."], "caution": "Some of these results are doubtful; see the notes after them.", "values": {"electron_mass_mₑ": 17, "electron_masses_by_direction_mₑ": {"in the ab plane": 12, "along c": "over 50"}, "electron_density_of_states_mass_mₑ": 8.9, "effective_density_of_conduction_states_at_300_K_per_cm3": 6.6e+20, "conduction_bottom_at": "M", "distance_to_the_next_conduction_band_of_its_spin_eV": 0.0, "distance_to_the_conduction_bottom_of_the_other_spin_eV": 0.4, "hole_mass_mₑ": "over 50", "hole_masses_by_direction_mₑ": {"in the ab plane": "over 50", "along c": "over 50"}, "hole_density_of_states_mass_mₑ": 33, "effective_density_of_valence_states_at_300_K_per_cm3": 4.8e+21, "valence_top_at": "M", "distance_to_the_next_valence_band_of_its_spin_eV": 0.0, "distance_to_the_valence_top_of_the_other_spin_eV": 2.47}, "structure": {"cell": {"a": 7.773, "c": 13.799}, "sites": [["K", "2b", 0, 0, 0], ["Sr", "2c", "1/3", "2/3", 0.25], ["U", "2d", "2/3", "1/3", 0.25], ["Br", "12i", 0.012, 0.3667, 0.6299]], "relaxed_in": "r²SCAN+U (U = 1 eV on uranium)", "starting_structure": "a calculated one from the Alexandria database"}, "ground_state": {"method": "r²SCAN+U", "program": "dft", "energy_above_hull_meV_per_atom": 30, "magnetic_order": "ferromagnetic", "kind_of_order_is_decided_in_this_method": false}, "notes_on_the_results": {"notes": ["Electrons, whose edge lies at M: 12.3 mₑ in the ab plane and 72 along c, with a harmonic mean of 17.0. Their density-of-states mass, that of one band with both spins which would hold as many carriers as all their valleys do, is 8.88 mₑ. At the edge's own wavevector, the next band of its spin lies 0.03 eV higher. Among the states within 0.1 eV of the edge, that vertical distance falls to zero. The other spin's edge lies about 0.40 eV higher.", "Holes, whose edge lies at M: 370 mₑ in the ab plane and 300 along c, with a harmonic mean of 340. Their density-of-states mass, that of one band with both spins which would hold as many carriers as all their valleys do, is 33.2 mₑ. At the edge's own wavevector, the next band of its spin lies 0.01 eV lower. Among the states within 0.1 eV of the edge, that vertical distance falls to zero. The other spin's edge lies about 2.47 eV lower.", "The remaining notes are on the crystal's structure and ground state.", "The magnetic order is undecided, since the lowest states are too close to rank with confidence. The spins lie 7.8 Å or more apart and hardly couple, so they would be paramagnetic at all but the lowest temperatures."], "on_the_method": {"known_error": "We have no test on magnets or on bands as narrow as its electrons' and holes', whose masses depend strongly on the functional and the U, and whose real carriers often hop as small polarons."}}, "run_times": {"this_property": ["r²SCAN+U single point with band energies, 6 runs (18 atoms, 75 k-points, spin-polarised): from 42 s (bands at 1 k-point) to 5.0 min (bands at 320 k-points) on 16 vCPUs, summing to 11 min.", "BoltzTraP2, band interpolation and Boltzmann transport (18 atoms, 19 bands, 73 irreducible k-points): 3 s on 4 vCPUs (AMD EPYC).", "Together these used 2.9 vCPU-hours."]}}